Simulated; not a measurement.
{"formula": "CH6Br3CaN3", "space_group": "Pnma", "property": "orbital make-up of the electronic states", "method": {"name": "r²SCAN+rVV10, with Löwdin's projections of the states", "program": "our DFT code", "known_error": "In our tests on 61 crystals, our DFT code and VASP agreed within 0.05 eV on a centre and 1 point on a share nine times in ten, but another choice of orbitals often changes a share by 10 to 60% of itself, and typically moves a centre by 0.1 eV, or by 0.3 for an early metal's d and 0.7 for a metal's p."}, "notes": ["Our DFT code projects the states on free atoms' orbitals, made orthogonal by Löwdin's method, and our own script averages over energy, so counts and shares are approximate.", "A shell's centre is the mean energy of the middle 80% of its filled states, over all its element's atoms, and its marks are the means around their 10% and 90% points. Its count includes its share of the bonds, so a formally empty shell has one too.", "Energies are from the valence-band top, and states are counted down to −12 eV. A shell may have gaps between its marks, so its centre is a mean and needn't be a level. Weight in a distant band can pull a mark far out, and the centre too.", "The shares of the highest filled and the lowest empty state are means over any states that are degenerate with them. Those within 0.3 eV can differ, since a flatter band nearby can outweigh that state.", "The rest of the states lies in shells that aren't named, such as most elements' outer s, or in no orbital, as between the atoms. Most metals' empty p shells aren't projected on, so their neighbours' counts and shares take in part of that weight.", "The empty d shell of Ca is projected on for the shares, and not for the counts.", "The d shell of Ca is wide enough to take in part of the neighbours' states, so its weight in the filled states can be too high.", "These states are calculated without spin–orbit coupling, which would split Br 4p.", "The remaining notes are on the crystal's structure and ground state.", "The gap in r²SCAN+rVV10 is typically 20 to 30% too narrow, by our tests."], "caution": "Some of these results are doubtful; see the notes after them.", "structure": {"cell": {"a": 7.224, "b": 8.222, "c": 16.093}, "sites": [["Ca", "4c", 0.1141, 0.25, 0.2509], ["C", "4c", 0.2537, 0.25, 0.5604], ["N", "4c", 0.1898, 0.25, 0.6381], ["N", "8d", 0.2863, 0.1099, 0.5219], ["H", "8d", 0.1826, 0.1459, 0.6713], ["H", "8d", 0.2499, 0.0037, 0.5492], ["H", "8d", 0.184, 0.6066, 0.9604], ["Br", "4c", 0.3634, 0.25, 0.1087], ["Br", "8d", 0.1342, 0.5107, 0.8157]], "relaxed_in": "r²SCAN+rVV10", "starting_structure": "a calculated one from the Alexandria database"}, "values": {"filled_shells": {"C 2p": {"electrons_per_atom": 1.8, "centre_eV": -6.15, "lower_mark_eV": -8.7, "upper_mark_eV": -4.7}, "N 2p": {"electrons_per_atom": 4.2, "centre_eV": -4.96, "lower_mark_eV": -9.4, "upper_mark_eV": -0.4}, "H 1s": {"electrons_per_atom": 0.5, "centre_eV": -7.18, "lower_mark_eV": -10.1, "upper_mark_eV": -5.8}, "Br 4p": {"electrons_per_atom": 5.7, "centre_eV": -0.83, "lower_mark_eV": -1.6, "upper_mark_eV": -0.2}}, "shares_within_0.3_eV_of_the_valence_band_top_percent": {"Br 4p": 81, "N 2p": 17, "Ca 3d": 1, "the rest": 1}, "shares_within_0.3_eV_of_the_conduction_band_bottom_percent": {"Ca 3d": 75, "Br 4p": 3, "H 1s": 3, "N 2p": 1, "the rest": 17}, "shares_of_the_highest_filled_state_percent": {"Br 4p": 90, "N 2p": 9}, "shares_of_the_lowest_empty_state_percent": {"Ca 3d": 62, "H 1s": 7, "Br 4p": 2, "N 2p": 1, "the rest": 28}}, "ground_state": {"method": "r²SCAN+rVV10", "program": "our DFT code", "energy_above_hull_meV_per_atom": 24, "magnetic_order": "none"}, "notes_on_the_results": {"notes": ["What a shell has below the lowest energy that is counted, as in the 2s bands of N, O and F, is left out, so its count can be short. That limit may run through a band here, so the marks and centres of H 1s may depend on it.", "The remaining notes are on the crystal's structure and ground state.", "The crystal's relaxation moved far from the starting structure."]}, "run_times": {"this_property": ["Our DFT code, r²SCAN+rVV10 single point with density of states, 2 runs (56 atoms, 36 k-points, 224-point k-mesh for the density of states): 2.2 to 3.3 min each on 16 vCPUs (Intel Xeon).", "Of these, the runs added for the analysis of the shells (methods run: r²SCAN+rVV10) used 36 vCPU-minutes.", "Of these, the runs added for the analysis of the band edges (methods run: r²SCAN+rVV10) used 53 vCPU-minutes.", "A calculation may also rest on runs that weren't added for it."]}}